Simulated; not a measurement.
{"formula": "Co2Ni8Pd", "space_group": "C2/m", "property": "plasma frequency and Fermi velocity", "method": {"name": "r²SCAN", "program": "The DFT code and BoltzTraP2 26.3.1", "known_error": "In our tests on 28 metals, its plasma frequencies missed the measured ones by 13% in the median and were mostly too high, most of all in the magnets Fe and FeSn, at 1.7 and 2.6 times the measured."}, "notes": ["The sums over the Fermi surface are at 300 K, without spin–orbit coupling. The plasma frequency is Drude's, unscreened. All electrons are taken to have one mean free path λ, which isn't calculated. Correlations that make electrons heavier are left out.", "These are the figures of the magnetic order that is given, and can change much with that order.", "The remaining notes are on the crystal's structure and ground state.", "r²SCAN puts the magnetic metals Cr, Fe and Co too low in energy beside many of their compounds, so one that has been made can seem unstable, most of all where that element is among its competing phases.", "r²SCAN can give a metal moments that are too large, or that the real one lacks, and can choose the wrong order."], "caution": "Some of these results are doubtful; see the notes after them.", "structure": {"cell": {"a": 12.785, "b": 3.51, "c": 5.566, "beta": 104.73}, "sites": [["Co", "4i", 0.271, 0, 0.3674], ["Ni", "4i", 0.0927, 0, 0.461], ["Ni", "4i", 0.1851, 0, 0.9079], ["Ni", "4i", 0.359, 0, 0.809], ["Ni", "4i", 0.4504, 0, 0.2815], ["Pd", "2a", 0, 0, 0]], "relaxed_in": "r²SCAN", "starting_structure": "a calculated one from the Alexandria database"}, "values": {"plasma_frequency_eV": 5.52, "rms_fermi_velocity_1e5_m_per_s": 3.63, "resistivity_times_mean_free_path_1e-16_ohm_m2": 8.42, "lowest_plasma_frequency_eV": 5.27, "highest_plasma_frequency_eV": 5.86, "resistivity_times_mean_free_path_along_best_axis_1e-16_ohm_m2": 7.84, "resistivity_times_mean_free_path_along_worst_axis_1e-16_ohm_m2": 9.03, "spin_polarisation_of_current_percent": 58}, "ground_state": {"method": "r²SCAN", "program": "dft", "energy_above_hull_meV_per_atom": 26, "magnetic_order": "ferromagnetic"}, "notes_on_the_results": {"notes": ["The plasma frequency is 5.86 eV along [10−1], 5.43 along b and 5.27 at 20° from the normal to the ab plane, with a root mean square of 5.52.", "The resistivity times λ is 7.84 × 10⁻¹⁶ Ω m² at 18° from [10−1], 8.46 along b and 9.03 at 26° from [101], with a harmonic mean of 8.42.", "The mean plasma frequency is 4.91 eV for the majority spin and 2.53 eV for the minority spin, which add in squares. In these sums the two spins have 0.13 and 0.84 states per eV and atom, with root-mean-square velocities of 8.90 and 1.78 × 10⁵ m/s. With one relaxation time, the current's spin polarisation is 58%, in favour of the majority spin.", "A check of the slopes at some points suggests that the interpolation makes the plasma frequency about 5% too low."]}, "run_times": {"this_property": ["r²SCAN single point with band energies, 51 runs (11 atoms, 800 k-points, spin-polarised): from 28 s (bands at 344 k-points) to 2.1 min (bands at 241 k-points) on 16 vCPUs, summing to 41 min.", "BoltzTraP2, band interpolation and Boltzmann transport, 3 runs (11 atoms, 21 bands): from 43 s (165 irreducible k-points) to 72 s (1,326 irreducible k-points) on 4 vCPUs (AMD EPYC), summing to 2.8 min.", "BoltzTraP2, band interpolation and Boltzmann transport, 2 runs (11 atoms, 21 bands): 1.9 min (3,783 irreducible k-points) and 5.3 min (9,898 irreducible k-points) on 32 vCPUs.", "Together these used 15 vCPU-hours."]}}